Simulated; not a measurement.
{"formula": "CrTiVS4", "space_group": "Cm", "property": "electric field gradients and quadrupole couplings", "method": {"name": "r²SCAN", "program": "dft", "known_error": "In our tests on 74 crystals, none a known magnet or with a U, 83 quadrupole couplings lay typically 10% from the measured ones, but small ones can be far off, and in four salts with nearly degenerate d orbitals Fe's Mössbauer splittings were mostly 1.6 to 3 times too large."}, "notes": ["The gradients are for atoms at rest. Vzz is the tensor's principal value of largest size. A coupling is the size of eQVzz/h, for the isotope's tabulated quadrupole moment Q (Stone, IAEA, INDC(NDS)-0833, 2021). A site's number counts its element's sites in the structure's order.", "The gradients are those of the magnetic state, whose order, uneven filling of the orbitals or slight distortion can give a site a gradient or an asymmetry that the structure's symmetry forbids. Where it makes a site's atoms differ, the largest is given. An NQR line leaves out the hyperfine field of that order, which would split it.", "The remaining notes are on the crystal's structure and ground state.", "r²SCAN can choose the wrong magnetic order, or give one to a crystal that really has none."], "caution": "Some of these results are doubtful; see the notes after them.", "structure": {"cell": {"a": 12.808, "b": 3.474, "c": 6.031, "beta": 117.1}, "sites": [["Cr", "2a", 0, 0, 0], ["Ti", "2a", 0.4828, 0, 0.4402], ["V", "2a", 0.7367, 0, 0.7228], ["S", "2a", 0.1089, 0, 0.7526], ["S", "2a", 0.3775, 0, 0.7042], ["S", "2a", 0.6203, 0, 0.2635], ["S", "2a", 0.8637, 0, 0.1682]], "relaxed_in": "r²SCAN", "starting_structure": "a calculated one from the Open Quantum Materials Database"}, "values": {"sites": {"Cr": {"Vzz_1e21_V_per_m2": -1.24, "asymmetry": 0.96, "isotope": "53Cr", "quadrupole_coupling_size_MHz": 4.5, "highest_NQR_line_MHz": 2.57}, "Ti": {"Vzz_1e21_V_per_m2": -4.9, "asymmetry": 0.11, "isotope": "49Ti", "quadrupole_coupling_size_MHz": 29.3, "highest_NQR_line_MHz": 6.26}, "V": {"Vzz_1e21_V_per_m2": -0.88, "asymmetry": 0.14, "Vzz_axis": "at 21° to its shortest bond (to S)", "isotope": "51V", "quadrupole_coupling_size_MHz": 1.11, "highest_NQR_line_MHz": 0.238}, "S1": {"Vzz_1e21_V_per_m2": 1.64, "asymmetry": 0.84, "isotope": "33S", "quadrupole_coupling_size_MHz": 2.76, "highest_NQR_line_MHz": 1.53}, "S2": {"Vzz_1e21_V_per_m2": -2.47, "asymmetry": 0.51, "isotope": "33S", "quadrupole_coupling_size_MHz": 4.15, "highest_NQR_line_MHz": 2.16}, "S3": {"Vzz_1e21_V_per_m2": -4.38, "asymmetry": 0.27, "isotope": "33S", "quadrupole_coupling_size_MHz": 7.35, "highest_NQR_line_MHz": 3.72}, "S4": {"Vzz_1e21_V_per_m2": 4.47, "asymmetry": 0.45, "isotope": "33S", "quadrupole_coupling_size_MHz": 7.5, "highest_NQR_line_MHz": 3.87}}}, "ground_state": {"method": "r²SCAN", "program": "dft", "energy_above_hull_meV_per_atom": 32, "magnetic_order": "antiferromagnetic"}, "notes_on_the_results": {"notes": ["By Löwdin's projections, V's d orbitals hold 3.79 electrons, and dxy + dx²−y² − (dxz + dyz)/2 − dz² is +0.01, with z along the axis of Vzz. These counts move charge from anions to cations, so they compare only between sites with like neighbours, and to about 0.03 electron. A positive imbalance makes Vzz more positive, but uneven p orbitals, which aren't counted, often outweigh it.", "Where the asymmetry is near 1, Vzz's sign and axis say little.", "The remaining notes are on the crystal's structure and ground state.", "Calculated moments can open a gap as narrow as this crystal's in one that is really a metal, as r²SCAN's do in TaSe₂, though a real gap may also be wider."]}, "run_times": {"this_property": ["r²SCAN single point with electric field gradients (14 atoms, 162 k-points, spin-polarised): 33 s on 16 vCPUs (AMD EPYC).", "r²SCAN single point (14 atoms, 162 k-points, spin-polarised): 47 s on 16 vCPUs (AMD EPYC).", "Together these used 21 vCPU-minutes."]}}